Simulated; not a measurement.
{"formula": "C22H26O6S", "space_group": "Amm2", "property": "orbital make-up of the electronic states", "method": {"name": "r²SCAN+rVV10, with Löwdin's projections of the states", "program": "our DFT code", "known_error": "In our tests on 61 crystals, our DFT code and VASP agreed within 0.05 eV on a centre and 1 point on a share nine times in ten, but another choice of orbitals often changes a share by 10 to 60% of itself, and typically moves a centre by 0.1 eV, or by 0.3 for an early metal's d and 0.7 for a metal's p."}, "notes": ["Our DFT code projects the states on free atoms' orbitals, made orthogonal by Löwdin's method, and our own script averages over energy, so counts and shares are approximate.", "A shell's centre is the mean energy of the middle 80% of its filled states, over all its element's atoms, and its marks are the means around their 10% and 90% points. Its count includes its share of the bonds, so a formally empty shell has one too.", "Energies are from the valence-band top, and states are counted down to −12 eV. A shell may have gaps between its marks, so its centre is a mean and needn't be a level. Weight in a distant band can pull a mark far out, and the centre too.", "The shares of the highest filled and the lowest empty state are means over any states that are degenerate with them. Those within 0.3 eV can differ, since a flatter band nearby can outweigh that state.", "The rest of the states lies in shells that aren't named, such as most elements' outer s, or in no orbital, as between the atoms.", "The remaining notes are on the crystal's structure and ground state.", "In a crystal of molecules, the gap in r²SCAN+rVV10 was typically 35 to 45% narrower than by G₀W₀ in our tests."], "caution": "Some of these results are doubtful; see the notes after them.", "structure": {"cell": {"a": 20.183, "b": 10.602, "c": 4.952}, "sites": [["C", "4c", 0.069, 0, -0.0256], ["C", "4c", 0.1764, 0, 0.3227], ["C", "4c", 0.2316, 0, 0.5], ["C", "4c", 0.2805, 0, 0.6408], ["C", "4c", 0.3413, 0, 0.8011], ["C", "8f", 0.0951, 0.1146, 0.0605], ["C", "8f", 0.1491, 0.1143, 0.2328], ["C", "8f", 0.3451, 0.1183, 0.9771], ["H", "4c", 0.4358, 0, 0.708], ["H", "8f", 0.0727, 0.2025, -0.0041], ["H", "8f", 0.1707, 0.2024, 0.3004], ["H", "8f", 0.3034, 0.1214, 0.1171], ["H", "8f", 0.3444, 0.2029, 0.8519], ["H", "8f", 0.3906, 0.1151, 0.0966], ["H", "8f", 0.4629, 0.1932, 0.6237], ["O", "4c", 0.3946, 0, 0.6071], ["O", "4d", 0, 0.1182, 0.6094], ["O", "4e", 0.5, 0.1738, 0.7394], ["S", "2a", 0, 0, 0.7547]], "relaxed_in": "r²SCAN+rVV10", "starting_structure": "a measured one from the Crystallography Open Database"}, "values": {"filled_shells": {"C 2p": {"electrons_per_atom": 2.8, "centre_eV": -4.34, "lower_mark_eV": -8.8, "upper_mark_eV": -0.8}, "H 1s": {"electrons_per_atom": 0.6, "centre_eV": -5.19, "lower_mark_eV": -9.1, "upper_mark_eV": -3.0}, "O 2p": {"electrons_per_atom": 4.8, "centre_eV": -3.7, "lower_mark_eV": -7.6, "upper_mark_eV": -1.3}, "S 3p": {"electrons_per_atom": 1.7, "centre_eV": -6.79, "lower_mark_eV": -10.1, "upper_mark_eV": -3.9}}, "shares_within_0.3_eV_of_the_valence_band_top_percent": {"C 2p": 96, "O 2p": 3, "H 1s": 1, "the rest": 1}, "shares_within_0.3_eV_of_the_conduction_band_bottom_percent": {"C 2p": 86, "S 3p": 3, "O 2p": 3, "H 1s": 1, "the rest": 7}, "shares_of_the_highest_filled_state_percent": {"C 2p": 96, "O 2p": 2, "H 1s": 1, "the rest": 1}, "shares_of_the_lowest_empty_state_percent": {"C 2p": 87, "O 2p": 3, "S 3p": 2, "H 1s": 1, "the rest": 7}}, "ground_state": {"method": "r²SCAN+rVV10", "program": "our DFT code", "energy_above_hull_meV_per_atom": 238, "magnetic_order": "none"}, "notes_on_the_results": {"notes": ["What a shell has below the lowest energy that is counted, as in the 2s bands of N, O and F, is left out, so its count can be short. That limit may run through a band here, so the marks and centres of S 3p may depend on it.", "The remaining notes are on the crystal's structure and ground state.", "The crystal's relaxation moved far from the starting structure."]}, "run_times": {"this_property": ["Our DFT code, r²SCAN+rVV10 single point with density of states (55 atoms, 108 k-points, 507-point k-mesh for the density of states): 2.2 min on 16 vCPUs (AMD EPYC)."]}}